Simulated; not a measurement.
{"formula": "Na2Ca2Ta3O10", "space_group": "I4/mmm", "property": "optical response and colour of a metal", "method": {"name": "r²SCAN", "program": "dft", "known_error": "In our tests on 21 metals, its reflectance near 633 nm missed the measured one by 4 percentage points in the median, but by 19 to 28 in copper, TiN and AuAl₂, and in an earlier test by 38 in VN."}, "notes": ["The spectrum is that of independent particles, without local fields or spin–orbit coupling. The free electrons' damping isn't calculated, but taken as 0.1 eV. The transitions between bands are smeared by 0.1 eV, and their lifetimes, which would smooth peaks and dips, are left out.", "A reflectance is a flat surface's at normal incidence, and the colour is that of its mirror reflection in daylight. They and ε are means over polarisations. The film is free-standing and has that mean ε, and the sunlight is AM1.5G. The sphere is far smaller than the wavelength, and a value for a range is a mean over photon energy. The dip is the lowest clear local minimum from 390 to 750 nm, and its place is only rough.", "The lowest plasmon is taken as the first energy at which ε₁ rises through zero with an ε₂ under 2, or under 5 if that zero is sharp. The strongest peak of energy loss can lie far higher."], "structure": {"cell": {"a": 3.951, "c": 28.393}, "sites": [["Na", "4e", 0, 0, 0.2883], ["Ca", "4e", 0, 0, 0.4228], ["Ta", "2a", 0, 0, 0], ["Ta", "4e", 0, 0, 0.1443], ["O", "4c", 0, 0.5, 0], ["O", "4e", 0, 0, 0.0688], ["O", "4e", 0, 0, 0.2092], ["O", "8g", 0, 0.5, 0.1337]], "relaxed_in": "r²SCAN", "starting_structure": "a calculated one from the Materials Project"}, "values": {"unscreened_plasma_energy_of_free_electrons_eV": 2.56, "least_unscreened_plasma_energy_over_polarisations_eV": 0.02, "polarisation_of_plasmon_and_onset": "across c", "lowest_plasmon_eV": 1.65, "interband_onset_eV": null, "width_of_clear_window_above_plasmon_eV": 3.38, "reflectance_percent": {"450 nm": 8, "550 nm": 7, "633 nm": 4, "650 nm": 4}, "permittivity_at_633_nm": {"ε1": 2.2, "ε2": 0.21}, "dip_in_reflectance": {"wavelength_nm": 640, "reflectance_percent": 4}, "interband_ε2": {"0.5 eV": 5.1, "0.75 eV": 1.5, "1 eV": 0.49, "1.25 eV": 0.38, "1.5 eV": 0.26, "2 eV": 0.12, "3 eV": 0.09, "5 eV": 0.91}, "colour_CIELAB": {"L*": 30, "a*": -3, "b*": -7, "C*": 7}, "sunlight_absorbed_by_an_opaque_piece_percent": 72, "daylight_through_a_10_nm_film_percent": 96, "width_of_hyperbolic_range_eV": 1.24, "absorption_of_a_small_sphere_in_water_um2_per_um3": {"400 to 700 nm": 1.9, "700 to 1350 nm": 23}, "mean_interband_ε2_from_800_to_2500_nm": 1.1}, "ground_state": {"method": "r²SCAN", "program": "dft", "energy_above_hull_meV_per_atom": 73, "magnetic_order": "none"}, "notes_on_the_results": {"notes": ["The free electrons' plasma energy is 2.56 eV (3.1 across c and 0.0 along c). The plasmon is given for light polarised across c, where the crystal conducts best. With the transitions between bands, the lowest plasmon lies at 1.65 eV, where that polarisation's ε₁ rises through zero and ε₂, with the free electrons' part, is 0.56. By axis, the lowest plasmons are: 1.65 eV across c and none under 8 eV along c.", "Up to 8 eV, the mean ε₂ of the transitions between bands has local peaks of 5.5 at 0.5 eV, 0.30 at 2.4 eV and 6.7 at 6.8 eV. For light polarised across c, the ε₂ of the transitions between bands is already over 1 at 0.3 eV, the lowest energy that is looked at, so no onset is given. But it falls under 1 higher up. Counting only energies below 5 eV, it stays there longest from 0.92 eV, and that stretch ends at 5.03 eV. It stays under 1 from the plasmon up to 5.03 eV, which is a clear window of 3.38 eV.", "At 633 nm, by axis, ε is 1.1 + 0.30i across c and 4.3 + 0.03i along c. Depending on the polarisation, it reflects 1% across c and 12% along c, a contrast of 12 points by the unrounded values.", "Between 0.5 and 5 eV, a small sphere of it in water absorbs with its most prominent peak at 1.21 eV, where its cross-section for each volume is 87 μm² per μm³ and ε is −3.4 + 0.99i for the polarisation that absorbs most. The sphere's plasmon needs ε₁ near −3.5 and a small ε₂.", "From 0.3 eV, the lowest energy that is looked at, to 1.54 eV the crystal is hyperbolic: ε₁ is negative for one polarisation and positive for another, and in both larger in size than ε₂. The loss matters least at 1.04 eV, where ε is −6.2 + 1.4i across c and 4.0 + 0.15i along c. Its upper end is set by the negative ε₁, and just beyond it ε is −0.50 + 0.55i across c."]}, "run_times": {"this_property": ["r²SCAN single point with independent-particle optics (17 atoms, 256 k-points, 95 empty bands): 38 min on 4 vCPUs (AMD EPYC)."]}}